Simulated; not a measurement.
{"formula": "ScTe", "space_group": "Fm-3m", "property": "plasma frequency and Fermi velocity", "method": {"name": "r²SCAN+rVV10", "program": "The DFT code and BoltzTraP2 26.3.1", "known_error": "In our tests on 28 metals, its plasma frequencies missed the measured ones by 13% in the median and were mostly too high, most of all in the magnets Fe and FeSn, at 1.7 and 2.6 times the measured."}, "notes": ["BoltzTraP2 interpolated the bands from 145 irreducible k-points. The sums over the Fermi surface are at 300 K, without spin–orbit coupling. The plasma frequency is Drude's, unscreened. All electrons are taken to have one mean free path λ, which isn't calculated. Correlations that make electrons heavier are left out."], "caution": "The crystal's structure or ground state is in some doubt; see the notes after the results.", "values": {"plasma_frequency_eV": 5.19, "rms_fermi_velocity_1e5_m_per_s": 5.98, "resistivity_times_mean_free_path_1e-16_ohm_m2": 11.3}, "structure": {"cell": {"a": 5.86}, "sites": [["Sc", "4a", 0, 0, 0], ["Te", "4b", 0.5, 0.5, 0.5]], "relaxed_in": "r²SCAN+rVV10", "starting_structure": "a calculated one from the Alexandria database"}, "ground_state": {"method": "r²SCAN+rVV10", "program": "dft", "energy_above_hull_meV_per_atom": 76, "magnetic_order": "none"}, "notes_on_the_results": {"notes": ["On their own k-mesh, these sums have 0.73 states per eV and atom at the Fermi level.", "The remaining notes are on the crystal's structure and ground state.", "The crystal lies 76 meV per atom above another structure of this formula, one from the Materials Project in space group P6_3/mmc."]}, "run_times": {"this_property": ["r²SCAN+rVV10 single point with band energies, 3 runs (2 atoms, 1,024 k-points): from 4 s (bands at 56 k-points) to 9 s (bands at 320 k-points) on 4 vCPUs (Intel Xeon), summing to 18 s.", "BoltzTraP2, band interpolation and Boltzmann transport, 2 runs (2 atoms, 5 bands): 7 s (56 irreducible k-points) and 7 s (145 irreducible k-points) on 4 vCPUs (AMD EPYC).", "Together these used 2.1 vCPU-minutes."]}}